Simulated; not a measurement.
{"formula": "BaY2F8", "space_group": "P4/mmm", "property": "elastic stiffness", "method": {"name": "r²SCAN, from the stresses under strains of about 1% with the atoms relaxed, at 0 K", "program": "dft", "known_error": "In our tests of r²SCAN on semiconductors and insulators without moments, the bulk modulus was typically 6% from the measured one (167 crystals), and the shear modulus 4%, mostly too high (57)."}, "notes": ["The constants are the independent ones, in Voigt's notation, with x along a and y in the plane of a and b.", "The first three moduli are a polycrystal's, as Hill's means of Reuss's and Voigt's bounds, and they give the sound speeds and the Debye temperature. The hydrostatic bulk modulus is a single crystal's, in the limit of zero pressure. The minimum conductivity is Cahill's estimate of what vibrations alone would carry in the same solid fully disordered, at high temperature, and isn't the crystal's.", "An elastically stable crystal can still have unstable vibrations.", "The remaining notes are on the crystal's structure and ground state.", "The gap of a halide in r²SCAN is typically 25 to 35% too narrow, by our tests."], "structure": {"cell": {"a": 5.391, "c": 6.305}, "sites": [["Ba", "1a", 0, 0, 0], ["Y", "2e", 0, 0.5, 0.5], ["F", "8r", 0.2465, 0.2465, 0.2996]], "relaxed_in": "r²SCAN", "starting_structure": "a calculated one from the Alexandria database"}, "values": {"bulk_modulus_GPa": 69.3, "shear_modulus_GPa": 36.9, "young_modulus_GPa": 94.0, "poisson_ratio": 0.27, "elastically_stable": true, "elastic_constants_GPa": {"C11": 145, "C12": 49.5, "C13": 32.9, "C33": 112, "C44": 27.4, "C66": 40.5}, "density_g_per_cm3": 4.23, "hydrostatic_bulk_modulus_GPa": 68.3, "bulk_modulus_bounds_GPa": [68.3, 70.3], "shear_modulus_bounds_GPa": [35.6, 38.2], "universal_anisotropy_index": 0.38, "bulk_over_shear_modulus": 1.88, "young_moduli_along_x_y_z_GPa": [124, 124, 100], "linear_compressibilities_along_x_y_z_per_TPa": [4.03, 4.03, 6.59], "longitudinal_sound_speed_km_per_s": 5.29, "transverse_sound_speed_km_per_s": 2.95, "mean_sound_speed_km_per_s": 3.29, "debye_temperature_K": 383, "minimum_lattice_thermal_conductivity_W_per_m_K": 0.95}, "measured": ["Measured on BaY2F8 (C2/m): Debye temperature 389 K (calorimetric, from 1.5-25 K data, specific heat).", "Measured on BaY2F8 (C2/m): Debye temperature 389 K (calorimetric, from specific heat at 1.5-25 K).", "Measured on BaY2F8 (monoclinic, C2/m): density 4.97 g/cm³ (single crystal).", "Measured on BaY2F8 (C2/m): density 5.08 g/cm³.", "Measured on BaY2F8 (C2/m): density 5 g/cm³."], "ground_state": {"method": "r²SCAN", "program": "dft", "energy_above_hull_meV_per_atom": 104, "magnetic_order": "none"}, "notes_on_the_results": {"notes": ["The remaining notes are on the crystal's structure and ground state.", "The crystal lies 104 meV per atom above another structure of this formula, one from the Materials Project in space group C2/m."]}, "run_times": {"this_property": ["r²SCAN relaxation in a fixed cell for the elastic constants, 2 runs (11 atoms, 96 k-points, 3 steps): 8 to 9 s each on 16 vCPUs (Intel Xeon).", "r²SCAN relaxation in a fixed cell for the elastic constants, 3 runs (11 atoms, 96 k-points): from 8 s (1 step) to 21 s (3 steps) on 4 vCPUs (Intel Xeon), summing to 49 s.", "Together these used 7.8 vCPU-minutes."]}}